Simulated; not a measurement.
{"formula": "BaAu2", "space_group": "I4_1/amd", "property": "plasma frequency and Fermi velocity", "method": {"name": "r²SCAN", "program": "The DFT code and BoltzTraP2 26.3.1", "known_error": "In our tests on 28 metals, its plasma frequencies missed the measured ones by 13% in the median and were mostly too high, most of all in the magnets Fe and FeSn, at 1.7 and 2.6 times the measured."}, "notes": ["BoltzTraP2 interpolated the bands from 264 irreducible k-points. The sums over the Fermi surface are at 300 K, without spin–orbit coupling. The plasma frequency is Drude's, unscreened. All electrons are taken to have one mean free path λ, which isn't calculated. Correlations that make electrons heavier are left out."], "caution": "The crystal's structure or ground state is in some doubt; see the notes after the results.", "structure": {"origin_choice": 2, "cell": {"a": 4.493, "c": 17.288}, "sites": [["Ba", "4a", 0, 0.75, 0.125], ["Au", "8e", 0, 0.25, 0.2959]], "relaxed_in": "r²SCAN", "starting_structure": "a calculated one from the Alexandria database"}, "values": {"plasma_frequency_eV": 3.52, "rms_fermi_velocity_1e5_m_per_s": 6.13, "resistivity_times_mean_free_path_1e-16_ohm_m2": 26.0, "lowest_plasma_frequency_eV": 2.77, "highest_plasma_frequency_eV": 4.67, "resistivity_times_mean_free_path_along_best_axis_1e-16_ohm_m2": 14.6, "resistivity_times_mean_free_path_along_worst_axis_1e-16_ohm_m2": 42.6}, "ground_state": {"method": "r²SCAN", "program": "dft", "energy_above_hull_meV_per_atom": 18, "magnetic_order": "none"}, "notes_on_the_results": {"notes": ["The plasma frequency is 2.77 eV in the ab plane and 4.67 along c, with a root mean square of 3.52. On their own k-mesh, these sums have 0.37 states per eV and atom at the Fermi level.", "The resistivity times λ is 42.6 × 10⁻¹⁶ Ω m² in the ab plane and 14.6 along c, with a harmonic mean of 26.0.", "The remaining notes are on the crystal's structure and ground state.", "The crystal lies 18 meV per atom above another structure of this formula, a measured one (COD 1510358) in space group P6/mmm."]}, "run_times": {"this_property": ["r²SCAN single point with band energies, 2 runs (6 atoms, 243 k-points): 8 s (bands at 60 k-points) and 13 s (bands at 108 k-points) on 4 vCPUs.", "r²SCAN single point with band energies, 3 runs (6 atoms, 243 k-points): from 8 s (bands at 264 k-points) to 15 s (bands at 320 k-points) on 16 vCPUs (Intel Xeon), summing to 33 s.", "BoltzTraP2, band interpolation and Boltzmann transport, 3 runs (6 atoms, 4 bands): from 5 s (264 irreducible k-points) to 8 s (60 irreducible k-points) on 4 vCPUs (AMD EPYC), summing to 20 s.", "Together these used 12 vCPU-minutes."]}}